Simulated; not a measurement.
{"formula": "Ce3Ni2B2N3", "space_group": "I4/mmm", "property": "Bader charges", "method": {"name": "r²SCAN, with Bader's analysis of the density", "program": "our DFT code", "known_error": "In our tests on over 100 crystals, our DFT code's and VASP's mean charges of an element differed by 0.01 e in the median, and by about 0.3 e at most, in perchlorates, where our DFT code's match a calculation with all the electrons."}, "notes": ["Sites are numbered by element in the order of the structure's list, and are given only where an element's atoms differ by 0.05 e or more.", "A Bader charge is not an oxidation state: in a salt it's usually smaller, and in an alloy it also counts how the atoms share the space.", "Our own script averages the atoms' charges, and gives any maximum of the density on a bond between two like atoms of a non-metal or metalloid to those atoms.", "Electrons between the atoms, as in an electride, count as an atom's unless the density has a maximum there.", "The remaining notes are on the crystal's structure and ground state.", "r²SCAN leaves the 4f electron of trivalent Ce at the Fermi level, which can make an insulator a metal. A partly filled 4f shell has several states in r²SCAN, and a calculation can end in one that is up to 0.1 eV per atom above the lowest.", "r²SCAN can give a metal moments that are too large, or that the real one lacks, and can choose the wrong order."], "caution": "The crystal's structure or ground state is in some doubt; see the notes after the results.", "values": {"mean_charges_e": {"Ce": 1.75, "Ni": -0.16, "B": 0.42, "N": -1.91}, "charges_of_unlike_sites_e": {"Ce1": 1.79, "Ce2": 1.72, "N1": -1.73, "N2": -2.0}, "mean_basin_volumes_Å3": {"Ce": 17.4, "Ni": 11.8, "B": 6.7, "N": 13.4}}, "structure": {"cell": {"a": 3.577, "c": 20.243}, "sites": [["Ce", "2a", 0, 0, 0], ["Ce", "4e", 0, 0, 0.3724], ["Ni", "4d", 0, 0.5, 0.25], ["B", "4e", 0, 0, 0.1923], ["N", "2b", 0, 0, 0.5], ["N", "4e", 0, 0, 0.1198]], "relaxed_in": "r²SCAN", "starting_structure": "a calculated one from the Materials Project"}, "ground_state": {"method": "r²SCAN", "program": "our DFT code", "energy_above_hull_meV_per_atom": 0, "magnetic_order": "ferromagnetic", "kind_of_order_is_decided_in_this_method": false}, "notes_on_the_results": {"notes": ["The remaining notes are on the crystal's structure and ground state.", "The magnetic order is undecided, since the lowest states are too close to rank with confidence."]}, "run_times": {"this_property": ["Our DFT code, r²SCAN single point with Bader charges (10 atoms, 784 k-points, spin-polarised): 88 s on 16 vCPUs (AMD EPYC)."]}}